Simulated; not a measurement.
{"formula": "Tl2USe2S2", "space_group": "Immm", "property": "band gap", "method": {"name": "HSE06, without phonons or spin–orbit coupling, but for the values that name the coupling", "program": "dft", "known_error": "In our three tests on gaps that end in an empty f level, HSE06 without spin–orbit coupling lay 0 to 1.1 eV above the measured optical gap."}, "notes": ["HSE06's band edges were sought on its k-mesh, at points where the ground state's bands lie at or near their edges, and where its own levels pointed to a narrower gap. So a place that symmetry doesn't fix is usually taken from those bands, and is only rough.", "The change that spin–orbit coupling makes to the gap is from HSE06 made self-consistent with it.", "Coordinates of k are in the reciprocal axes of the conventional cell.", "The remaining notes are on the crystal's structure and ground state.", "The ground state's two gaps alone don't show whether spin–orbit coupling has inverted the bands."], "caution": "Some of these results are doubtful; see the notes after them.", "structure": {"cell": {"a": 4.064, "b": 6.683, "c": 14.257}, "sites": [["Tl", "4i", 0, 0, 0.3442], ["U", "2b", 0, 0.5, 0.5], ["Se", "4j", 0.5, 0, 0.1842], ["S", "4g", 0, 0.2419, 0]], "relaxed_in": "r²SCAN+rVV10", "starting_structure": "a calculated one from the Alexandria database"}, "values": {"band_gap_eV": 0.64, "gap_type": "indirect", "valence_top_at": "near k = (0.23, 0, 0)", "conduction_bottom_at": "near k = (0.5, 0.25, 0)", "least_direct_gap_eV": 0.96, "least_direct_gap_at": "zone-boundary point k = (0.5, 0.5, 0)", "band_gap_with_spin_orbit_eV": 0.46, "least_direct_gap_with_spin_orbit_eV": 0.75}, "ground_state": {"method": "r²SCAN+rVV10", "program": "dft", "energy_above_hull_meV_per_atom": 129, "band_gap_eV": 0.27, "band_gap_with_spin_orbit_eV": 0.05, "magnetic_order": "none"}, "notes_on_the_results": {"notes": ["In so narrow a gap the coupling may have inverted the bands, which this calculation doesn't check."]}, "run_times": {"this_property": ["HSE06 single point with band energies, 4 runs (7 atoms): from 81 s (48 k-points, bands at 8 k-points) to 2.5 min (80 k-points, bands at 8 k-points) on 16 vCPUs (Intel Xeon), summing to 8.2 min.", "HSE06 single point, 2 runs (7 atoms): 40 s (48 k-points) and 53 s (80 k-points) on 16 vCPUs (Intel Xeon).", "HSE06+SOC single point with band energies, 2 runs (7 atoms, 48 k-points): 4.3 min (bands at 5 k-points) and 6.9 min (bands at 2 k-points) on 16 vCPUs (Intel Xeon).", "Together these used 5.6 vCPU-hours."]}}